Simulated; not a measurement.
{"formula": "NbMn2B4", "space_group": "Immm", "property": "optical response and colour of a metal", "method": {"name": "r²SCAN", "program": "dft", "known_error": "In our tests on 21 metals, its reflectance near 633 nm missed the measured one by 4 percentage points in the median, but by 19 to 28 in copper, TiN and AuAl₂, and in an earlier test by 38 in VN."}, "notes": ["The spectrum is that of independent particles, without local fields or spin–orbit coupling. The free electrons' damping isn't calculated, but taken as 0.1 eV. The transitions between bands are smeared by 0.1 eV, and their lifetimes, which would smooth peaks and dips, are left out.", "A reflectance is a flat surface's at normal incidence, and the colour is that of its mirror reflection in daylight. They and ε are means over polarisations. The film is free-standing and has that mean ε, and the sunlight is AM1.5G. The sphere is far smaller than the wavelength, and a value for a range is a mean over photon energy.", "These are the figures of the magnetic order that is given, and can change much with that order. The plasma energy and colour can be far off if the moments are false.", "The lowest plasmon is taken as the first energy at which ε₁ rises through zero with an ε₂ under 2, or under 5 if that zero is sharp. The strongest peak of energy loss can lie far higher. Over 8 eV ε₁ often grazes zero, so the plasmon can be many eV wide, and another zero could have counted. Its energy hasn't been tested against measurement.", "The remaining notes are on the crystal's structure and ground state.", "r²SCAN can give a metal moments that are too large, or that the real one lacks, and can choose the wrong order."], "structure": {"cell": {"a": 3.027, "b": 3.166, "c": 12.95}, "sites": [["Nb", "2a", 0, 0, 0], ["Mn", "4j", 0.5, 0, 0.1877], ["B", "4i", 0, 0, 0.4285], ["B", "4j", 0.5, 0, 0.3548]], "relaxed_in": "r²SCAN", "starting_structure": "a calculated one, made by putting other elements into a structure from the Materials Project or the Crystallography Open Database and relaxing it with the learned potential PET-OMat"}, "values": {"unscreened_plasma_energy_of_free_electrons_eV": 3.96, "least_unscreened_plasma_energy_over_polarisations_eV": 3.74, "polarisation_of_plasmon_and_onset": "along a", "lowest_plasmon_eV": 23.84, "interband_onset_eV": null, "reflectance_percent": {"450 nm": 49, "550 nm": 53, "633 nm": 56, "650 nm": 56}, "permittivity_at_633_nm": {"ε1": 1.9, "ε2": 24}, "interband_ε2": {"0.5 eV": 41, "0.75 eV": 35, "1 eV": 34, "1.25 eV": 31, "1.5 eV": 29, "2 eV": 24, "3 eV": 14, "5 eV": 10}, "colour_CIELAB": {"L*": 78, "a*": 1, "b*": 4, "C*": 4}, "sunlight_absorbed_by_an_opaque_piece_percent": 44, "daylight_through_a_10_nm_film_percent": 21, "width_of_hyperbolic_range_eV": 0.0, "absorption_of_a_small_sphere_in_water_um2_per_um3": {"400 to 700 nm": 14, "700 to 1350 nm": 4.4}, "mean_interband_ε2_from_800_to_2500_nm": 33}, "ground_state": {"method": "r²SCAN", "program": "dft", "energy_above_hull_meV_per_atom": 0, "magnetic_order": "ferromagnetic"}, "notes_on_the_results": {"notes": ["The free electrons' plasma energy is 3.96 eV (4.3 along a, 3.9 along b and 3.7 along c). The plasmon is given for light polarised along a, where the crystal conducts best. That polarisation's ε₁ first rises through zero at 0.91 eV, but with an ε₂ of 31 that is too damped to count as a plasmon. The lowest zero that is sharp, or has little loss, is the plasmon at 23.84 eV.", "For light polarised along a, the ε₂ of the transitions between bands is already over 1 at 0.3 eV, the lowest energy that is looked at, so no onset is given. A clear window, in which it stays under 1 just above the plasmon, is looked for only where the plasmon lies under 5 eV.", "At 633 nm, by axis, ε is 3.7 + 22i along a, 5.4 + 27i along b and −3.4 + 24i along c. Depending on the polarisation, it reflects 53% along a, 56% along b and 59% along c, a contrast of 6 points.", "The absorption of a small sphere of it in water has no strong, clear peak between 0.5 and 5 eV, but rises to 43 μm² per μm³ by 5 eV. The sphere's plasmon needs ε₁ near −3.5 and a small ε₂.", "From 1.52 eV to 2.31 eV, ε₁ is negative for one polarisation and positive for another, and that is the widest of several such stretches. But to count as hyperbolic it has to be larger in size than ε₂ in both, and no such range is 0.05 eV wide. Within that stretch it comes nearest at 2.03 eV, where ε is 3.6 + 22i along a, 3.8 + 27i along b and −3.6 + 22i along c."]}, "run_times": {"this_property": ["r²SCAN single point with independent-particle optics (7 atoms, 1,600 k-points, 38 empty bands, spin-polarised): 3.1 min on 16 vCPUs (AMD EPYC)."]}}